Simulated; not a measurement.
{"formula": "RbFeBr3", "space_group": "C2/c", "property": "altermagnetism and spin splitting", "method": {"name": "r²SCAN+U+rVV10 (U = 2.5 eV on Fe)", "program": "dft", "known_error": "Its classing of a given order agreed with a second analysis for all 137 antiferromagnets in our tests, so it is as sure as the calculated order and structure."}, "notes": ["These values belong to the calculated collinear order, which may well not be the real one, and another order would have others.", "The remaining notes are on the crystal's structure and ground state.", "In our tests on five chlorides and bromides, the gap in r²SCAN with a U was up to 1.5 eV too narrow.", "r²SCAN+U+rVV10 can choose the wrong magnetic order, or give one to a crystal that really has none.", "With a U, an order of the d orbitals can distort a crystal far more than it really does."], "values": {"is_altermagnet": false, "largest_spin_moment_within_a_sphere_μB": 3.61, "best_other_order_less_best_altermagnet_meV_per_magnetic_atom": -1.0}, "measured": ["Measured on RbFeBr3 (P63cm): ordered moment 2.2 μB (powder, for Fe, 1.7 K, triangular model, all Fe moments equal; collinear model fits equally well, neutron diffraction).", "Measured on RbFeBr3 (P63cm): ordered moment 2 μB (powder, for Fe, 4.5 K, collinear model, one-third of Fe moments zero, neutron diffraction)."], "structure": {"cell": {"a": 7.338, "b": 12.854, "c": 6.316, "beta": 94.09}, "sites": [["Rb", "4e", 0, 0.3283, 0.25], ["Fe", "4a", 0, 0, 0], ["Br", "4e", 0, 0.8337, 0.25], ["Br", "8f", 0.2495, 0.0807, 0.2829]], "relaxed_in": "r²SCAN+U+rVV10 (U = 2.5 eV on Fe)", "starting_structure": "a calculated one, made by putting other elements into a structure from the Materials Project or the Crystallography Open Database and relaxing it with the learned potential PET-OMat"}, "ground_state": {"method": "r²SCAN+U+rVV10", "program": "dft", "energy_above_hull_meV_per_atom": 0, "magnetic_order": "antiferromagnetic"}, "notes_on_the_results": {"notes": ["In the calculated order, spins are opposed in all of the Fe–Fe pairs at 3.16 Å. The real crystal's pattern can be another.", "It isn't an altermagnet, since a translation takes one spin's atoms to the other's, which makes the two spins' bands the same at every k-point. Of the orders that were searched, the best altermagnet lies 1 meV per Fe higher. That compares the best order of each sort on the structure and k-points of the search's rougher runs, and so leaves out what each gains by relaxing. The two oppose about the same shares of the near pairs of spins, so a list of orders by those shares may show them as one.", "The remaining notes are on the crystal's structure and ground state.", "The crystal's relaxation began in space group P6_3/mmc with 10 atoms in the primitive cell, and didn't keep that symmetry."]}}